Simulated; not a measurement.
{"formula": "MgRhF6", "space_group": "R-3", "property": "surface energy and band edges", "of": {"face": "(0 1 -1 2)", "termination": "half a plane of F, with 2 F at 1.30 Å and MgRh at 1.78 Å beneath it as cut"}, "method": {"name": "r²SCAN on a slab, with HSE06 for the band edges that are marked so", "program": "dft", "known_error": "Magnets with a gap are untested, and on ten faces of other crystals ionisation energies were on average 0.8 eV too low in r²SCAN and 0.4 eV off in HSE06, and up to 1.7 and 1.1 too low."}, "notes": ["Those differ slightly, which adds to the error of any difference between the runs, and can by itself fail a check.", "The slab was started in the crystal's magnetic order, and no other was tried at the face.", "The moments are sizes, for each element's outermost atoms, however deep those lie. Each is within a sphere whose radius is about 0.4 of its atom's shortest bond, so a change in that bond at the face changes the value by that alone.", "The cut leaves half of one plane on each side, and a face that ends in a whole plane can have very different values.", "The cut breaks 7.5 Mg–F (1.99 Å) bonds per nm², for the two new faces together.", "The slab's atoms weren't shaken in DFT, so any distortion that orders the orbitals at the face may have been missed. In our tests with a U on six faces whose ions have a choice of orbitals, shaking lowered two surface energies, by 12 and 23%.", "The slab is bare and stoichiometric. A learned potential (PET-OMat) chose its cut and starting positions, from which r²SCAN relaxed it, with its middle held. A reconstruction may have been missed.", "The remaining notes are on the crystal's structure and ground state.", "r²SCAN can choose the wrong magnetic order, or give one to a crystal that really has none."], "caution": "Some of these results are doubtful; see the notes after them.", "structure": {"cell": {"a": 4.995, "c": 13.551}, "sites": [["Mg", "3a", 0, 0, 0], ["Rh", "3b", 0, 0, 0.5], ["F", "18f", 0.0089, 0.3706, 0.2491]], "relaxed_in": "r²SCAN", "starting_structure": "a calculated one from the Materials Project", "slab": {"atoms": 40, "thickness_A": 18.2, "surface_cell": {"a": 5.0, "b": 5.36, "gamma": 90.0}}}, "values": {"surface_energy_J_per_m2": 0.37, "ionisation_energy_eV": 8.25, "electron_affinity_eV": 7.92, "ionisation_energy_hse06_eV": 10.28, "electron_affinity_hse06_eV": 8.09, "gap_at_face_eV": 0.33, "tensile_surface_stress_averaged_over_directions_N_per_m": 0.3, "outer_atoms_move_out_from_slab_middle_A": {"F": 0.08}, "moment_within_spheres_of_topmost_atoms_μB": {"Rh": 0.56}, "their_moment_within_spheres_in_the_crystal_μB": {"Rh": 0.58}}, "ground_state": {"method": "r²SCAN", "program": "dft", "energy_above_hull_meV_per_atom": 0, "magnetic_order": "ferromagnetic", "kind_of_order_is_decided_in_this_method": false}, "notes_on_the_results": {"notes": ["HSE06 changes the step in potential across the face by 0.7 eV, far more than usual, so its band edges are less sure.", "The remaining notes are on the crystal's structure and ground state.", "The magnetic order is undecided, since the lowest states are too close to rank with confidence.", "The gap depends on the order: in r²SCAN and on the same k-points, another state, with opposed spins and no net moment, has a gap that is 0.11 eV wider.", "Without a U, the gap in r²SCAN of a compound with moments on an open d shell can be several times too narrow.", "The ground state leaves out spin–orbit coupling, which is strong on Rh, and can change or remove the moments, and with them the order and any gap."]}, "run_times": {"this_property": ["The learned potential PET-OMat, first guess at the structure, which DFT may not use (8 atoms): 13 s on 4 vCPUs (AMD EPYC).", "The learned potential PET-OMat, screening and relaxations of candidate slabs, 3 runs (at most 96 atoms): from 92 s (1 face) to 6.8 min (14 faces) on 16 vCPUs, summing to 10 min.", "r²SCAN relaxation in a fixed cell, 14 runs (spin-polarised, cell with vacuum): from 25 s (24 atoms, 25 k-points, 6 steps) to 4.7 min (80 atoms, 35 k-points, 6 steps) on 16 vCPUs, summing to 28 min.", "r²SCAN single point, 20 runs (spin-polarised): from 24 s (24 atoms, 20 k-points, cell with vacuum) to 9.7 min (40 atoms, 121 k-points, cell with vacuum) on 16 vCPUs, summing to 55 min.", "r²SCAN single point, 2 runs (8 atoms, spin-polarised): 19 s (324 k-points) and 27 s (288 k-points) on 4 vCPUs (AMD EPYC).", "r²SCAN single point with band energies, 4 runs (spin-polarised, cell with vacuum): from 2.5 min (40 atoms, 121 k-points, bands at 14 k-points) to 9.5 min (80 atoms, 77 k-points, bands at 29 k-points) on 16 vCPUs (AMD EPYC), summing to 23 min.", "r²SCAN single point with band energies, 2 runs (8 atoms, bands at 1 k-point, spin-polarised): 6 s (81 k-points) and 12 s (6×6×6 k-mesh) on 4 vCPUs (AMD EPYC).", "HSE06 single point with band energies (8 atoms, 81 k-points, bands at 4 k-points, spin-polarised): 19 s on 16 vCPUs (AMD EPYC).", "HSE06 single point, 2 runs (24 atoms, spin-polarised, cell with vacuum): 25 min (20 k-points) and 84 min (25 k-points) on 16 vCPUs (AMD EPYC).", "r²SCAN single point, 2 runs (24 atoms, spin-polarised, cell with vacuum): 68 s (25 k-points) and 7.7 min (121 k-points) on 16 vCPUs (AMD EPYC).", "HSE06 single point, unfinished, 2 runs (48 atoms, spin-polarised, cell with vacuum): 5.0 h (12 k-points) and 5.6 h (15 k-points) on 16 vCPUs (AMD EPYC).", "Together these used 233 vCPU-hours.", "These runs were for 5 cuts of its faces together."]}}